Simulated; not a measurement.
{"formula": "CrN", "space_group": "Cmcm", "property": "surface energy and band edges", "of": {"face": "(1 1 0)", "termination": "N, with 2 Cr at 0.85 Å beneath it as cut"}, "method": {"name": "r²SCAN on a slab, with HSE06 for the band edges that are marked so", "program": "dft"}, "notes": ["The slab is bare and stoichiometric. A learned potential (PET-OMat) chose its cut and starting positions, from which r²SCAN relaxed it, with its middle held.", "The remaining notes are on the crystal's structure and ground state.", "The crystal's structure is within 0.1 Å of space group P6_3/mmc.", "r²SCAN can choose the wrong magnetic order, or give one to a crystal that really has none."], "caution": "Some of these results are doubtful; see the notes after them.", "structure": {"cell": {"a": 2.844, "b": 4.992, "c": 4.983}, "sites": [["Cr", "4a", 0, 0, 0], ["N", "4c", 0, 0.3297, 0.25]], "relaxed_in": "r²SCAN", "starting_structure": "a calculated one from the Open Quantum Materials Database", "slab": {"atoms": 80, "thickness_A": 25.0, "surface_cell": {"a": 4.98, "b": 5.69, "gamma": 90.0}}}, "values": {"surface_energy_J_per_m2": null, "ionisation_energy_eV": null, "electron_affinity_eV": null}, "ground_state": {"method": "r²SCAN", "program": "dft", "energy_above_hull_meV_per_atom": 22, "magnetic_order": "antiferromagnetic"}, "notes_on_the_results": {"notes": ["The slab, or the cell that it's set against, may not have kept the crystal's state of spins and orbitals, since the slab has under a quarter of that cell's gap. So its figures are unreliable, and none is given as a value.", "The cut breaks 28.2 Cr–N (2.07 Å) bonds per nm², besides 28.2 Cr–Cr (2.82 to 2.93 Å) contacts, for the two new faces together.", "The remaining notes are on the crystal's structure and ground state.", "The crystal's relaxation began in space group Pnma with 8 atoms in the primitive cell, and ended within 0.03 Å of the higher symmetry of space group Cmcm.", "The crystal lies 22 meV per atom above another structure of this formula, a measured one (COD 9016422) in space group Fm-3m.", "In its magnetic order, a distortion shifts atoms by up to 0.06 Å, which is averaged out in the structure that is given.", "Without a U, the gap in r²SCAN of a compound with moments on an open d shell can be several times too narrow."], "on_the_method": {"known_error": "None applies, since it gives no value."}}, "run_times": {"this_property": ["The learned potential PET-OMat, first guess at the structure, which DFT may not use (16 atoms): 9 s on 4 vCPUs (AMD EPYC).", "The learned potential PET-OMat, screening and relaxations of candidate slabs, 4 runs: from 65 s (at most 96 atoms, 1 face) to 6.5 min (at most 200 atoms, 5 faces) on 16 vCPUs (AMD EPYC), summing to 15 min.", "r²SCAN relaxation in a fixed cell, 6 runs (spin-polarised, cell with vacuum): from 29 s (48 atoms, 12 k-points, 7 steps) to 4.0 min (96 atoms, 16 k-points, 7 steps) on 16 vCPUs (AMD EPYC), summing to 9.0 min.", "r²SCAN single point, 13 runs (spin-polarised): from 11 s (16 atoms, 240 k-points) to 13 min (128 atoms, 50 k-points, cell with vacuum) on 16 vCPUs (AMD EPYC), summing to 26 min.", "r²SCAN single point, 3 runs (16 atoms, spin-polarised): from 15 s (88 k-points) to 22 s (200 k-points) on 4 vCPUs (AMD EPYC), summing to 57 s.", "r²SCAN single point with band energies, 3 runs (spin-polarised, cell with vacuum): from 1.7 min (80 atoms, 30 k-points, bands at 28 k-points) to 4.3 min (128 atoms, 15 k-points, bands at 22 k-points) on 16 vCPUs (AMD EPYC), summing to 9.5 min.", "r²SCAN single point with band energies (16 atoms, 54 k-points, bands at 1 k-point, spin-polarised): 8 s on 4 vCPUs (AMD EPYC).", "HSE06 single point with band energies (16 atoms, 54 k-points, bands at 5 k-points, spin-polarised): 23 s on 16 vCPUs (AMD EPYC).", "HSE06 single point, 3 runs (spin-polarised, cell with vacuum): from 3.6 min (48 atoms, 12 k-points) to 9.5 min (80 atoms, 6 k-points) on 16 vCPUs (AMD EPYC), summing to 19 min.", "Together these used 21 vCPU-hours.", "These runs were for 4 cuts of its faces together."]}}